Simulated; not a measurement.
{"formula": "Tl3BeCl5", "space_group": "I4/mcm", "property": "orbital make-up of the electronic states", "method": {"name": "r²SCAN+rVV10, with Löwdin's projections of the states", "program": "our DFT code", "known_error": "In our tests on 61 crystals, our DFT code and VASP agreed within 0.05 eV on a centre and 1 point on a share nine times in ten, but another choice of orbitals often changes a share by 10 to 60% of itself, and typically moves a centre by 0.1 eV, or by 0.3 for an early metal's d and 0.7 for a metal's p."}, "notes": ["Our DFT code projects the states on free atoms' orbitals, made orthogonal by Löwdin's method, and our own script averages over energy, so counts and shares are approximate.", "A shell's centre is the mean energy of the middle 80% of its filled states, over all its element's atoms, and its marks are the means around their 10% and 90% points. Its count includes its share of the bonds, so a formally empty shell has one too.", "Energies are from the valence-band top, and states are counted down to −17 eV. A shell may have gaps between its marks, so its centre is a mean and needn't be a level. Weight in a distant band can pull a mark far out, and the centre too.", "The shares of the highest filled and the lowest empty state are means over any states that are degenerate with them. Those within 0.3 eV can differ, since a flatter band nearby can outweigh that state.", "The rest of the states lies in shells that aren't named, such as most elements' outer s, or in no orbital, as between the atoms.", "These states are calculated without spin–orbit coupling, which would split Tl 6p.", "The remaining notes are on the crystal's structure and ground state.", "Without spin–orbit coupling, the gap in r²SCAN+rVV10 of a halide of Tl or Pb is typically about 10% too narrow.", "With spin–orbit coupling a gap in r²SCAN+rVV10 is usually too narrow, so it needn't be nearer the real one than the gap without."], "values": {"filled_shells": {"Tl 6s": {"electrons_per_atom": 1.9, "centre_eV": -2.99, "lower_mark_eV": -4.8, "upper_mark_eV": -0.4}, "Tl 6p": {"electrons_per_atom": 0.7, "centre_eV": null, "lower_mark_eV": null, "upper_mark_eV": -1.2}, "Cl 3p": {"electrons_per_atom": 5.4, "centre_eV": -2.08, "lower_mark_eV": -4.2, "upper_mark_eV": -0.7}}, "shares_within_0.3_eV_of_the_valence_band_top_percent": {"Cl 3p": 65, "Tl 6s": 32, "Tl 6p": 2, "the rest": 1}, "shares_within_0.3_eV_of_the_conduction_band_bottom_percent": {"Tl 6p": 81, "Cl 3p": 3, "Tl 6s": 1, "the rest": 16}, "shares_of_the_highest_filled_state_percent": {"Cl 3p": 61, "Tl 6s": 37, "Tl 6p": 1, "the rest": 1}, "shares_of_the_lowest_empty_state_percent": {"Tl 6p": 83, "Cl 3p": 1, "the rest": 16}}, "structure": {"cell": {"a": 8.385, "c": 13.364}, "sites": [["Tl", "4a", 0, 0, 0.25], ["Tl", "8h", 0.1619, 0.6619, 0], ["Be", "4b", 0, 0.5, 0.25], ["Cl", "4c", 0, 0, 0], ["Cl", "16l", 0.1387, 0.6387, 0.3386]], "relaxed_in": "r²SCAN+rVV10", "starting_structure": "a calculated one from the Alexandria database"}, "ground_state": {"method": "r²SCAN+rVV10", "program": "our DFT code", "energy_above_hull_meV_per_atom": 0, "magnetic_order": "none"}, "notes_on_the_results": {"notes": ["Part of Tl 6p lies far down, among the s bands, which pull its lower mark down to −14.5 eV, and can pull its centre too, which comes out at −4.55 eV, so neither is given as a value."]}, "run_times": {"this_property": ["Our DFT code, r²SCAN+rVV10 single point with density of states (18 atoms, 4×4×4 k-mesh, 9×9×9 k-mesh for the density of states): 38 s on 16 vCPUs (Intel Xeon)."]}}